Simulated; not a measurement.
{"formula": "YTaO4", "space_group": "P2/c", "property": "relaxed structure and ground state", "method": {"name": "BLYP", "program": "dft", "in_general": "The crystal is relaxed with density functional theory in a plane-wave PAW code, using BLYP, a GGA functional, with spin. DFT starts from a learned potential's guess (PET-MAD or PET-OMat) where that lies near the starting structure, and from the starting structure too where the guess goes far. A few collinear magnetic orders are tried wherever a moment survives, and the relaxation keeps the starting symmetry unless such an order lowers it. All this is at 0 K, for perfectly ordered crystals, without zero-point energy, spin–orbit coupling, a Hubbard U or long-range dispersion forces."}, "values": {"volume_Å3_per_atom": 13.28, "density_g_per_cm3": 6.96, "formation_energy_eV_per_atom": -3.429, "band_gap_eV": 4.19, "least_direct_gap_eV": 4.38, "magnetic_order": "none"}, "structure": {"cell": {"a": 5.155, "b": 5.786, "c": 5.362, "beta": 94.72}, "sites": [["Y", "2e", 0, 0.2119, 0.25], ["Ta", "2f", 0.5, 0.6822, 0.25], ["O", "4g", 0.2464, 0.1084, 0.6057], ["O", "4g", 0.2827, 0.4138, 1.0284]], "relaxed_in": "BLYP", "starting_structure": "a measured one from the Crystallography Open Database", "before_relaxation": {"space_group": "P2/c", "cell": {"a": 5.111, "b": 5.451, "c": 5.298, "beta": 96.45}, "sites": [["Y", "2e", 0, 0.2342, 0.25], ["Ta", "2f", 0.5, 0.6944, 0.25], ["O", "4g", 0.252, 0.084, 0.602], ["O", "4g", 0.268, 0.434, 0.989]]}}, "measured": ["Measured at an unlisted temperature: a = 5.111 Å, b = 5.451 Å, c = 5.298 Å and β = 96.45° (Brixner and Chen, Journal of the Electrochemical Society 130, 2435, 1983; COD 1535553). The relaxed volume is 8.7% larger. In the measured cell, the relaxed fractional coordinates put every atom within 0.24 Å of its measured place."], "notes_on_the_results": {"notes": ["Relaxed YTaO₄: space group P2/c, 12 atoms in the primitive cell, 13.28 Å³ per atom, 6.96 g/cm³", "Neighbours: Y has 8 O (4 at 2.28, 2 at 2.41 and 2 at 2.95 Å). Ta has 6 O (2 at 1.90, 2 at 2.02 and 2 at 2.20 Å) [TaO₆ octahedron, uneven bonds, angles 72 to 106°]. O1 has 1 Ta at 1.90 Å and 2 Y at 2.28 and 2.41 Å. O2 has 2 Ta at 2.02 and 2.20 Å and 2 Y at 2.28 and 2.95 Å. The shortest Ta–Ta distance is 3.41 Å, Y–Ta 3.62 Å and Y–Y 3.63 Å.", "Formation energy: −3.429 eV per atom, from hcp Y (space group P6_3/mmc), bcc Ta (space group Im-3m) and O₂ molecules.", "Magnetism: no moments survive from a start with parallel spins.", "Band gap (BLYP): 4.19 eV, indirect, from a point near k = (0.04, 0, 0.29) to a point near k = (0.21, 0.5, 0.33). The least direct gap is 4.38 eV, at a point near k = (0.32, 0, −0.4). Here k is in the reciprocal axes of the conventional cell."]}, "run_times": {"this_calculation": ["BLYP single point, 2 runs (12 atoms): 14 s (240 k-points) and 24 s (72 k-points, spin-polarised) on 4 vCPUs.", "BLYP relaxation (12 atoms, 72 k-points, 11 steps): 27 s on 4 vCPUs (AMD EPYC).", "BLYP single point with band energies, 3 runs (12 atoms, 60 k-points): from 6 s (bands at 20 k-points) to 14 s (bands at 126 k-points) on 4 vCPUs (AMD EPYC), summing to 28 s.", "Together these used 6.2 vCPU-minutes."]}}